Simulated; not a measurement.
{"formula": "Cu2SiS3", "space_group": "Cmc2_1", "property": "point defect", "of": {"defect": "interstitial H"}, "method": {"name": "DD-RSH-CAM supercell at one k-point, with the atoms relaxed from where r²SCAN left them after a search in PBEsol, and corrected for its size, with r²SCAN's changes of energy in a larger supercell of 144 atoms", "program": "VASP 6.6.1, with our DFT code for the band gap and the permittivities, and pydefect 0.10.1 for the correction", "known_error": "Hydrogen's levels were 0.13 eV from measured ones on average in eight semiconductors; those tests had no larger supercell and no relaxation in the hybrid."}, "notes": ["Charges from +1 to −1 were calculated, in a supercell of 72 atoms whose images lie 10.9 Å apart. There, at one mean-value k-point, away from Γ, VASP relaxed 28 defect structures with PBEsol, and then, with r²SCAN, the best at each charge that the defect held. A relaxation stops, often at its first step in the second functional, once it is predicted to gain under 4 meV more in the first or 8 meV in the second, and that gain is counted. One that runs out of steps may have up to 50 meV left. The size correction (after Kumagai and Oba) uses a static permittivity of 9.0 to 10.6 by axis.", "Only its likeliest places were calculated, so a lower one may have been missed. Only the nearest neighbours are listed, so longer bonds may be left out.", "The remaining notes are on the crystal's structure and ground state.", "r²SCAN puts Cu's and Ag's filled d levels too high, so such a compound's gap is typically 0.6 to 1.1 eV too narrow, and can close."], "caution": "Some of these results are doubtful; see the notes after them.", "structure": {"cell": {"a": 10.912, "b": 6.351, "c": 6.043}, "sites": [["Cu", "8b", 0.1614, 0.1638, 0], ["Si", "4a", 0, 0.3309, 0.471], ["S", "4a", 0, 0.3448, 0.8429], ["S", "8b", 0.1616, 0.177, 0.375]], "relaxed_in": "r²SCAN", "starting_structure": "a calculated one from the Materials Project"}, "values": {"host_band_gap_eV": 3.01, "stable_charges": [1, -1], "transition_levels": [{"charges": "+1/-1", "above_valence_band_eV": 1.33, "below_conduction_band_eV": 1.68}]}, "ground_state": {"method": "r²SCAN", "program": "our DFT code", "energy_above_hull_meV_per_atom": 8, "magnetic_order": "none"}, "notes_on_the_results": {"notes": ["VASP then relaxed the perfect cell and four of the defect's structures in DD-RSH-CAM, on the same lattice. The perfect cell's atoms moved by up to 0.05 Å, which gained 0.50 eV, and the defect's structures were given the same moves beforehand. The valence-band top is the perfect cell's highest level, moved by r²SCAN's step from its k-point to the true top. The gap of 3.01 eV is DD-RSH-CAM's by our DFT code on r²SCAN's structure, plus the 0.16 eV by which relaxing widened it at the cell's k-point. DD-RSH-CAM's share of exact exchange falls from 100% at short range to 13% at long range, which is the inverse of the crystal's electronic permittivity, and is half way between at 0.4 Å. In our tests DD-RSH-CAM gives Cu₂O its measured gap, but makes those of CuCl, CuBr and CuI 0.5 to 0.8 eV too wide.", "With r²SCAN, VASP also relaxed the states that are stable or nearly so in a larger supercell, of 144 atoms whose images lie 14.0 Å apart, and corrected them likewise. That changed their energies by −0.04 eV at +1, +0.03 eV at 0 and −0.01 eV at −1. DD-RSH-CAM wasn't run in that cell, and its energies at those charges are given the same changes.", "As the Fermi level rises through the gap, the defect's charge goes from +1 to −1. (+1/−1) lies 1.33 eV above the valence-band top and 1.68 eV below the conduction-band bottom. It takes more than one electron at once (negative U), and there the charge 0 lies 0.19 eV higher.", "Counting from the valence-band top, the study from r²SCAN's energies, in HSE06's gap of 2.4 eV, has (+1/−1) at 0.93 eV. That puts (+1/−1) 1.46 eV below HSE06's conduction-band bottom.", "At a charge of +1, it has 1 S at 1.36 Å, and one Cu atom has moved 0.8 Å away from it. At a charge of −1, it has 1 Si at 1.49 Å, and one Si atom has moved 0.7 Å towards it.", "The defect's own relaxation in DD-RSH-CAM gained 0.04 eV at +1, 0.34 eV at 0 and 0.04 eV at −1.", "From H₂ gas at 1000 K and 1 bar, whatever else that would form, H⁺ costs 0.65 eV with the Fermi level at the valence-band top.", "The following capture's numbers are only for information, and aren't settled, since one of its two states isn't counted as stable. At a charge of 0 the defect can capture a hole from the valence-band top, which frees 1.52 eV. The atoms then rearrange, by 10.2 amu^½ Å in mass-weighted distance, and give 2.17 eV to phonons, which is more than that, so it gives off no light. An atom moves by 1.5 Å or more, so that distance is too long if a like site lies nearer. By the forces that set off that motion, the phonons' mean energy is 25 meV, and so the Huang–Rhys factor is 88. The two states' parabolas cross 0.05 eV up, which is the classical barrier to capture without light. Any error in DD-RSH-CAM's gap passes into these energies. This capture is at the level (+1/0), 1.52 eV above the valence-band top and 1.49 eV below the conduction-band bottom. That isn't among the levels above, since the state at a charge of 0 misses being stable by 0.19 eV where it comes nearest. In that state, with one unpaired electron and 77% of the atoms' spin on one Cu, it has 1 Si at 1.60 Å and 1 Cu at 1.76 Å.", "Another form of this crystal is 2 meV per atom lower, so this one may be unstable to a distortion that this supercell can't hold."]}, "run_times": {"this_property": ["Our DFT code, r²SCAN DFPT permittivity and Born charges with their ground state (12 atoms, 72 k-points, further k-points of its own for the field's response): 23 s on 16 vCPUs (AMD EPYC).", "Our DFT code, RPA@r²SCAN dielectric matrix at one q-point with its ground state (12 atoms, 4 k-points, 873 empty bands, 150 eV screening cutoff): 16 s on 16 vCPUs (AMD EPYC).", "Our DFT code, DD-RSH-CAM single point (12 atoms, 60 k-points): 69 s on 16 vCPUs (AMD EPYC).", "Our DFT code, DD-RSH-CAM's screened stand-in single point with band energies (12 atoms, 60 k-points, bands at 7 k-points): 1.8 min on 16 vCPUs (AMD EPYC).", "Our DFT code, r²SCAN single point (12 atoms, 48 k-points): 7 s on 4 vCPUs (AMD EPYC).", "Our DFT code, HSE06 single point with band energies (12 atoms, 60 k-points, bands at 7 k-points): 1.8 min on 16 vCPUs (AMD EPYC).", "Our DFT code, r²SCAN single point with band energies (12 atoms, 90 k-points, bands at 4 k-points): 15 s on 4 vCPUs (AMD EPYC).", "Our DFT code, r²SCAN DFPT Γ-point phonons, permittivity and Born charges with their ground state (12 atoms, 72 k-points, further k-points of its own for the field's response): 42 s on 16 vCPUs (AMD EPYC).", "pydefect, finite-size charge corrections, 40 runs: 2 to 6 s each on 4 vCPUs, summing to 1.8 min.", "Its runs, timed or not, include those on the perfect crystal, and the semilocal search for the defect's structures."]}}